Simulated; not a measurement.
{"formula": "Ti2Mo3Si3", "space_group": "Ibam", "property": "optical response and colour of a metal", "method": {"name": "r²SCAN", "program": "dft", "known_error": "In our tests on 21 metals, its reflectance near 633 nm missed the measured one by 4 percentage points in the median, but by 19 to 28 in copper, TiN and AuAl₂, and in an earlier test by 38 in VN."}, "notes": ["The spectrum is that of independent particles, without local fields or spin–orbit coupling. The free electrons' damping isn't calculated, but taken as 0.1 eV. The transitions between bands are smeared by 0.1 eV, and their lifetimes, which would smooth peaks and dips, are left out.", "A reflectance is a flat surface's at normal incidence, and the colour is that of its mirror reflection in daylight. They and ε are means over polarisations. The film is free-standing and has that mean ε, and the sunlight is AM1.5G. The sphere is far smaller than the wavelength, and a value for a range is a mean over photon energy.", "The lowest plasmon is taken as the first energy at which ε₁ rises through zero with an ε₂ under 2, or under 5 if that zero is sharp. The strongest peak of energy loss can lie far higher. Over 8 eV ε₁ often grazes zero, so the plasmon can be many eV wide, and another zero could have counted. Its energy hasn't been tested against measurement."], "structure": {"cell": {"a": 9.719, "b": 9.671, "c": 4.937}, "sites": [["Ti", "8j", 0.0794, 0.2747, 0], ["Mo", "4a", 0, 0, 0.25], ["Mo", "8j", 0.2172, 0.5767, 0], ["Si", "4b", 0.5, 0, 0.25], ["Si", "8j", 0.1634, 0.835, 0]], "relaxed_in": "r²SCAN", "starting_structure": "a guess, made by putting other elements into another crystal's structure, and relaxing or resizing it with learned potentials"}, "values": {"unscreened_plasma_energy_of_free_electrons_eV": 2.34, "least_unscreened_plasma_energy_over_polarisations_eV": 2.21, "polarisation_of_plasmon_and_onset": "along c", "lowest_plasmon_eV": 20.95, "interband_onset_eV": null, "reflectance_percent": {"450 nm": 50, "550 nm": 54, "633 nm": 58, "650 nm": 59}, "permittivity_at_633_nm": {"ε1": -1.5, "ε2": 24}, "interband_ε2": {"0.5 eV": 94, "0.75 eV": 55, "1 eV": 45, "1.25 eV": 40, "1.5 eV": 33, "2 eV": 23, "3 eV": 19, "5 eV": 10}, "plasmonic_quality_−ε1/ε2_at_633_nm": 0.06, "colour_CIELAB": {"L*": 78, "a*": 1, "b*": 3, "C*": 3}, "sunlight_absorbed_by_an_opaque_piece_percent": 41, "daylight_through_a_10_nm_film_percent": 21, "width_of_hyperbolic_range_eV": 0.0, "absorption_of_a_small_sphere_in_water_um2_per_um3": {"400 to 700 nm": 12, "700 to 1350 nm": 4.0}, "mean_interband_ε2_from_800_to_2500_nm": 50}, "ground_state": {"method": "r²SCAN", "program": "dft", "energy_above_hull_meV_per_atom": 14, "magnetic_order": "none"}, "notes_on_the_results": {"notes": ["The free electrons' plasma energy is 2.34 eV (2.3 along a, 2.2 along b and 2.5 along c). The plasmon is given for light polarised along c, where the crystal conducts best. That polarisation's ε₁ first rises through zero at 0.30 eV, but with an ε₂ of 140 that is too damped to count as a plasmon. The lowest zero that is sharp, or has little loss, is the plasmon at 20.95 eV.", "For light polarised along c, the ε₂ of the transitions between bands is already over 1 at 0.3 eV, the lowest energy that is looked at, so no onset is given. A clear window, in which it stays under 1 just above the plasmon, is looked for only where the plasmon lies under 5 eV.", "At 633 nm, by axis, ε is 0.22 + 28i along a, −4.6 + 20i along b and −0.13 + 24i along c. Depending on the polarisation, it reflects 59% along a, 59% along b and 57% along c, a contrast of 2 points.", "The absorption of a small sphere of it in water has no strong, clear peak between 0.5 and 5 eV, but rises to 49 μm² per μm³ by 5 eV. The sphere's plasmon needs ε₁ near −3.5 and a small ε₂.", "From 1.40 eV to 3.57 eV, ε₁ is negative for one polarisation and positive for another, and that is the widest of several such stretches. But to count as hyperbolic it has to be larger in size than ε₂ in both, and no such range is 0.05 eV wide. Within that stretch it comes nearest at 2.60 eV, where ε is −3.6 + 19i along a, 2.9 + 18i along b and 4.6 + 19i along c.", "The remaining notes are on the crystal's structure and ground state.", "The crystal lies 14 meV per atom above another structure of this formula, one from our own calculations in space group P1."]}, "run_times": {"this_property": ["r²SCAN single point with independent-particle optics (16 atoms, 320 k-points, 80-point k-mesh for the optics, 202 bands, k·p interpolation between the k-points): 41 s on 16 vCPUs (AMD EPYC)."]}}